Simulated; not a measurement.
{"formula": "CuScO2", "space_group": "P6_3/mmc", "property": "orbital make-up of the electronic states", "method": {"name": "r²SCAN, with Löwdin's projections of the states", "program": "our DFT code", "known_error": "In our tests on 61 crystals, our DFT code and VASP agreed within 0.05 eV on a centre and 1 point on a share nine times in ten, but another choice of orbitals often changes a share by 10 to 60% of itself, and typically moves a centre by 0.1 eV, or by 0.3 for an early metal's d and 0.7 for a metal's p."}, "notes": ["Our DFT code projects the states on free atoms' orbitals, made orthogonal by Löwdin's method, and our own script averages over energy, so counts and shares are approximate.", "A shell's centre is the mean energy of the middle 80% of its filled states, over all its element's atoms, and its marks are the means around their 10% and 90% points. Its count includes its share of the bonds, so a formally empty shell has one too.", "What a shell has below the lowest energy that is counted, as in the 2s bands of N, O and F, is left out, so its count can be short.", "Energies are from the valence-band top, and states are counted down to −12 eV. A shell may have gaps between its marks, so its centre is a mean and needn't be a level. Weight in a distant band can pull a mark far out, and the centre too.", "The shares of the highest filled and the lowest empty state are means over any states that are degenerate with them. Those within 0.3 eV can differ, since a flatter band nearby can outweigh that state.", "The rest of the states lies in shells that aren't named, such as most elements' outer s, or in no orbital, as between the atoms. Most metals' empty p shells aren't projected on, so their neighbours' counts and shares take in part of that weight.", "The d shell of Sc is wide enough to take in part of the neighbours' states, so its weight in the filled states can be too high.", "The remaining notes are on the crystal's structure and ground state.", "r²SCAN binds monovalent Cu in oxides too weakly against divalent Cu and the metal, by about 0.1 eV for each Cu atom in our test against measurement. So it makes Cu₂O unstable against CuO and Cu, though the real one is stable.", "r²SCAN puts Cu's and Ag's filled d levels too high, so such a compound's gap is typically 0.8 to 1.5 eV too narrow, and can close."], "structure": {"cell": {"a": 3.216, "c": 11.351}, "sites": [["Cu", "2c", "1/3", "2/3", 0.25], ["Sc", "2a", 0, 0, 0], ["O", "4f", "1/3", "2/3", 0.0895]], "relaxed_in": "r²SCAN", "starting_structure": "a measured one from the Crystallography Open Database"}, "values": {"filled_shells": {"Cu 3d": {"electrons_per_atom": 9.6, "centre_eV": -1.24, "lower_mark_eV": -3.5, "upper_mark_eV": -0.5}, "Sc 3d": {"electrons_per_atom": 1.2, "centre_eV": -4.32, "lower_mark_eV": -5.9, "upper_mark_eV": -1.3}, "O 2p": {"electrons_per_atom": 5.1, "centre_eV": -4.2, "lower_mark_eV": -5.7, "upper_mark_eV": -2.1}}, "shares_within_0.3_eV_of_the_valence_band_top_percent": {"Cu 3d": 72, "O 2p": 12, "Sc 3d": 2, "the rest": 14}, "shares_within_0.3_eV_of_the_conduction_band_bottom_percent": {"Sc 3d": 52, "O 2p": 6, "Cu 3d": 4, "the rest": 38}, "shares_of_the_highest_filled_state_percent": {"Cu 3d": 72, "O 2p": 13, "Sc 3d": 2, "the rest": 13}, "shares_of_the_lowest_empty_state_percent": {"Sc 3d": 56, "O 2p": 5, "Cu 3d": 2, "the rest": 37}}, "ground_state": {"method": "r²SCAN", "program": "our DFT code", "energy_above_hull_meV_per_atom": 12, "magnetic_order": "none"}, "run_times": {"this_property": ["Our DFT code, r²SCAN single point with density of states (8 atoms, 243 k-points, 2,000-point k-mesh for the density of states): 7 s on 4 vCPUs (AMD EPYC)."]}}